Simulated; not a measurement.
{"material": "amorphous SiO₂/largely crystalline HfO₂ with an oxide layer of 75% Sm and 25% Al", "family": "dipole layers between amorphous silica and largely crystalline hafnia", "design": {"dopant": "Sm", "codopant": "Al", "share": 25}, "added_cations_1e14_per_cm2": {"Al": 1.81, "Sm": 5.44}, "method": "Learned potentials made this structure. NEP89 quenched the two films, and PET-MAD relaxed them, and then, with every mass set to 25 u, melted the middle of the stack at 5000 K, held it at 3200 K for 4.5 ps, cooled it to 1400 K in 9 ps and then to 100 K, and relaxed it. r²SCAN in our DFT code at 500 eV (PAW, Γ point, dipole correction) then relaxed it for up to 12 steps, towards 0.12 eV/Å. Atoms tagged 0 stayed where the potentials put them, and those tagged 2 moved as one body. The undoped stacks' and crystalline oxides' values were calculated beforehand in our DFT code, with the same PAW files. A threshold shift is the vacuum step of a blank, which is the same stack with a layer of HfO₂, less this stack's. The learned potential is poor for open 4f shells, so it melted Y in place of Sm, and only the DFT relaxation tells the two apart. There Sm is trivalent, with its 4f electrons held in the core, so their levels are left out of the gap.", "check_against_measurements": "This method missed its check: for six elements, differences between mean shifts were 0.32 V off, where 0.25 was allowed and predicting no change gives 0.44. That supports a large change's direction, and not its size. The other quantities are unchecked. Measured with Al alone, in other stacks: +40 mV for each 10¹⁴/cm² (Suarez-Segovia et al., IEEE Electron Device Letters), and +0.12 V for 0.56 nm of its oxide (Zheng et al., IEEE Transactions on Electron Devices, 2022). No measured shift was compared for Sm.", "limits": "There is no silicon channel, gate metal or fixed charge, and the layer was put at the interface by hand. The potentials have no explicit long-range electrostatics. PET-MAD's energies favour large dipoles more than r²SCAN's do, so it probably exaggerates differences between layers. The slab's free faces can set its gap. The melt's height is fixed by an assumed volume for each oxide, which the added thickness mostly repeats.", "note": "This is one small glass. Its step scatters from glass to glass by 0.6 to 1.2 V, depending on the layer, so only the mean of many is a prediction. A state's shares are as our DFT code divides it among the atoms, and another division would give other shares.", "caution": "Some of these results are doubtful; see the notes after them.", "zero_of_the_shifts": "The blank only adds HfO₂ to HfO₂, which should shift nothing, yet its vacuum step lies 0.26 ± 0.05 V from that of the stack with no layer, for an unknown cause. So the zero of these shifts is unsure by about that much, and those from the blank were mostly more negative than the measured ones.", "threshold_shift_of_all_cells_V": {"mean": -0.41, "standard_error": 0.08, "cells": 128, "mean_from_the_stack_with_no_layer": -0.145}, "r2SCAN": {"vacuum_step_hafnia_less_silica_eV": -1.37, "slab_gap_eV": 3.589, "highest_filled_state_shares": {"O": 0.94, "Si": 0.0, "Hf": 0.04, "Al": 0.0, "Sm": 0.02}, "lowest_empty_state_shares": {"O": 0.42, "Si": 0.0, "Hf": 0.57, "Al": 0.0, "Sm": 0.0}, "threshold_shift_V": 0.404, "largest_force_left_eV_per_angstrom": 0.098, "dopants": {"Al": {"effective_coordination_number": 3.89, "oxygen_bond_angstrom": 1.758, "share_of_its_oxygens_on_Si": 0.5, "share_of_its_oxygens_on_Hf": 0.5}, "Sm": {"effective_coordination_number": 5.01, "oxygen_bond_angstrom": 2.301, "share_of_its_oxygens_on_Si": 0.29, "share_of_its_oxygens_on_Hf": 0.71}}, "Si_O_Si_bridges": 43, "oxygens_on_one_Si": 10, "O_O_bonds": 0}, "HSE06_on_that_structure": {"vacuum_step_hafnia_less_silica_eV": -1.549, "slab_gap_eV": 4.521}, "structure_from_the_learned_potentials": {"cell_angstrom": [10.5, 10.5, 29.0], "elements": "O Si Si Si O O O Si O O O O O O O Si O O Si Si O O Si O O Si O O Si O Si O Si O Si O O O Si O O O O O Si Si O O O Si O O O O Si O O Si O O O O O Si O Si O Si Si Si O O O O Hf O O O Hf Hf O Hf O Hf Hf O O Hf O O O O Hf O O O O Hf Hf O O O Hf O O Hf O O O O Hf O Hf Hf O O Hf Hf Hf O O O O O O O O O Hf O O Hf Hf Hf Hf O O O O Hf O O O O Al Sm Sm O Sm Sm Sm O Sm O O O O O Al O O O O O", "tags": "00010101100101010011101101110001011110000001000010010101011110101100010112121211111222221212111212222222112122211212121121221211112122121122211111111111111111111111", "positions_angstrom": [[7.743, 0.365, 5.529], [9.655, 6.299, 8.148], [7.18, 1.645, 6.404], [8.691, 6.658, 11.258], [1.966, 5.513, 5.731], [2.782, 4.168, 9.67], [10.245, 7.582, 7.363], [2.513, 8.456, 9.987], [1.448, 0.912, 11.232], [6.762, 8.245, 5.335], [7.498, 1.3, 7.982], [10.009, 10.056, 9.94], [8.402, 5.485, 7.497], [5.923, 9.833, 12.117], [0.429, 5.288, 8.069], [8.996, 1.99, 11.749], [3.124, 0.401, 6.756], [3.268, 7.054, 7.493], [1.919, 10.241, 12.257], [3.164, 5.61, 10.358], [7.32, 5.869, 11.444], [9.973, 4.476, 5.778], [3.871, 6.333, 13.31], [4.254, 7.798, 12.748], [5.882, 6.712, 7.322], [9.302, 5.742, 14.114], [8.646, 8.274, 11.479], [7.356, 10.022, 10.015], [1.796, 0.036, 7.625], [5.55, 1.588, 6.205], [4.544, 6.226, 8.08], [1.73, 8.901, 11.344], [3.195, 3.532, 8.172], [9.335, 6.525, 9.735], [9.179, 2.82, 14.433], [9.903, 2.461, 13.041], [7.646, 2.792, 11.606], [1.057, 1.199, 8.52], [6.973, 10.341, 8.531], [4.412, 6.795, 5.195], [4.245, 4.676, 7.698], [9.366, 8.758, 5.343], [4.045, 2.17, 8.281], [3.4, 5.442, 11.958], [7.913, 9.271, 5.924], [8.308, 4.665, 6.1], [7.144, 5.593, 5.296], [2.264, 9.379, 8.671], [10.114, 2.693, 15.75], [2.872, 6.86, 5.916], [5.365, 10.351, 8.173], [4.594, 6.129, 9.697], [7.734, 9.245, 7.572], [4.102, 8.742, 10.31], [6.051, 6.814, 5.71], [9.875, 2.151, 10.378], [7.751, 3.126, 6.074], [8.696, 9.753, 10.893], [1.368, 10.092, 13.728], [3.606, 10.389, 12.361], [2.178, 6.855, 9.97], [1.903, 3.441, 7.16], [9.62, 6.165, 12.577], [0.908, 4.65, 6.637], [1.872, 5.275, 17.233], [4.579, 9.045, 11.816], [0.64, 10.018, 6.654], [0.274, 8.526, 6.163], [4.538, 0.976, 7.323], [0.38, 0.952, 9.987], [1.712, 7.989, 5.525], [8.755, 0.39, 12.037], [3.619, 0.89, 19.757], [2.145, 5.896, 21.984], [3.092, 2.748, 20.034], [10.118, 2.4, 21.777], [9.083, 10.214, 18.732], [2.146, 9.396, 21.986], [5.463, 9.423, 16.368], [8.401, 5.813, 19.757], [2.722, 3.833, 15.375], [1.569, 6.167, 19.026], [5.184, 9.51, 18.526], [3.611, 9.395, 23.384], [6.276, 0.652, 22.282], [7.391, 2.403, 21.984], [4.863, 5.901, 21.8], [6.276, 7.65, 22.282], [4.314, 3.97, 19.177], [4.906, 0.649, 23.756], [5.169, 5.512, 13.816], [7.722, 4.152, 23.801], [0.412, 9.276, 19.132], [6.74, 4.544, 20.18], [0.703, 7.738, 17.691], [7.388, 9.401, 21.987], [7.27, 8.592, 17.294], [3.611, 2.394, 23.384], [8.868, 2.4, 23.365], [10.16, 7.65, 23.731], [7.72, 0.653, 23.8], [10.117, 5.899, 21.777], [3.61, 5.895, 23.382], [4.863, 9.4, 21.801], [0.924, 7.638, 20.234], [2.916, 0.555, 17.81], [2.463, 7.644, 23.8], [0.954, 0.149, 17.311], [2.463, 4.145, 23.8], [4.907, 7.646, 23.757], [1.031, 0.645, 22.265], [9.19, 2.444, 18.514], [4.033, 8.84, 19.923], [1.031, 4.145, 22.262], [7.255, 5.956, 18.119], [2.463, 0.644, 23.805], [9.055, 1.353, 20.042], [8.868, 5.899, 23.364], [3.876, 3.747, 16.946], [6.878, 0.588, 16.812], [10.162, 4.147, 23.733], [8.728, 7.778, 19.512], [10.159, 0.65, 23.732], [4.907, 4.148, 23.758], [6.046, 7.669, 20.141], [4.864, 2.402, 21.801], [7.16, 0.555, 20.194], [10.009, 5.366, 18.681], [7.24, 9.204, 19.167], [3.509, 6.904, 19.496], [2.146, 2.394, 21.986], [5.341, 5.747, 19.193], [1.031, 7.646, 22.262], [8.867, 9.399, 23.364], [6.034, 1.866, 15.484], [7.39, 5.9, 21.985], [2.409, 9.384, 19.008], [5.344, 7.784, 15.468], [7.721, 7.65, 23.799], [6.276, 4.151, 22.283], [10.116, 9.4, 21.777], [2.292, 2.562, 18.133], [0.543, 0.656, 20.182], [9.729, 9.164, 15.842], [5.19, 0.613, 13.071], [1.405, 9.078, 15.635], [6.335, 4.204, 12.372], [8.455, 4.288, 14.139], [6.22, 5.937, 15.778], [9.081, 7.414, 16.93], [0.352, 3.514, 17.62], [1.531, 4.232, 20.095], [9.065, 0.584, 16.55], [0.136, 5.583, 15.046], [5.323, 0.089, 14.72], [4.667, 5.653, 17.337], [5.486, 2.281, 13.407], [7.996, 1.787, 14.814], [1.853, 5.327, 15.376], [8.285, 6.616, 15.029], [4.342, 1.726, 16.812], [2.681, 6.53, 14.41], [3.388, 9.648, 16.454], [5.724, 3.75, 16.012]]}, "structure_after_r2SCAN": {"cell_angstrom": [10.5, 10.5, 29.0], "elements": "O Si Si Si O O O Si O O O O O O O Si O O Si Si O O Si O O Si O O Si O Si O Si O Si O O O Si O O O O O Si Si O O O Si O O O O Si O O Si O O O O O Si O Si O Si Si Si O O O O Hf O O O Hf Hf O Hf O Hf Hf O O Hf O O O O Hf O O O O Hf Hf O O O Hf O O Hf O O O O Hf O Hf Hf O O Hf Hf Hf O O O O O O O O O Hf O O Hf Hf Hf Hf O O O O Hf O O O O Al Sm Sm O Sm Sm Sm O Sm O O O O O Al O O O O O", "tags": "00010101100101010011101101110001011110000001000010010101011110101100010112121211111222221212111212222222112122211212121121221211112122121122211111111111111111111111", "positions_angstrom": [[7.743, 0.365, 5.529], [9.655, 6.299, 8.148], [7.18, 1.645, 6.404], [8.728, 6.829, 11.236], [1.966, 5.513, 5.731], [2.763, 4.187, 9.665], [10.245, 7.582, 7.363], [2.512, 8.51, 9.992], [1.394, 1.088, 11.167], [6.762, 8.245, 5.335], [7.498, 1.3, 7.982], [9.962, 10.184, 9.936], [8.402, 5.485, 7.497], [5.903, 10.002, 12.057], [0.429, 5.288, 8.069], [8.874, 2.246, 11.575], [3.124, 0.401, 6.756], [3.268, 7.054, 7.493], [1.91, 10.422, 12.159], [3.081, 5.658, 10.326], [7.311, 6.125, 11.409], [9.973, 4.476, 5.778], [3.8, 6.533, 13.231], [4.186, 7.985, 12.672], [5.882, 6.712, 7.322], [9.304, 6.014, 14.04], [8.732, 8.438, 11.523], [7.327, 10.012, 10.011], [1.796, 0.036, 7.625], [5.55, 1.588, 6.205], [4.544, 6.226, 8.08], [1.732, 9.033, 11.31], [3.195, 3.532, 8.172], [9.34, 6.623, 9.712], [9.099, 3.089, 14.271], [9.766, 2.805, 12.832], [7.529, 3.042, 11.351], [1.057, 1.199, 8.52], [6.973, 10.341, 8.531], [4.412, 6.795, 5.195], [4.245, 4.676, 7.698], [9.366, 8.758, 5.343], [4.045, 2.17, 8.281], [3.314, 5.561, 11.927], [7.913, 9.271, 5.924], [8.308, 4.665, 6.1], [7.144, 5.593, 5.296], [2.264, 9.379, 8.671], [10.082, 2.874, 15.539], [2.872, 6.86, 5.916], [5.365, 10.351, 8.173], [4.569, 6.11, 9.71], [7.734, 9.245, 7.572], [4.112, 8.78, 10.254], [6.051, 6.814, 5.71], [9.808, 2.304, 10.228], [7.751, 3.126, 6.074], [8.671, 9.904, 10.91], [1.371, 10.334, 13.626], [3.59, 10.572, 12.191], [2.137, 6.919, 9.944], [1.903, 3.441, 7.16], [9.694, 6.287, 12.492], [0.908, 4.65, 6.637], [1.886, 5.668, 17.155], [4.572, 9.21, 11.736], [0.64, 10.018, 6.654], [0.274, 8.526, 6.163], [4.538, 0.976, 7.323], [0.314, 1.078, 9.948], [1.712, 7.989, 5.525], [8.656, 0.647, 11.941], [3.585, 1.252, 19.632], [2.071, 6.299, 21.859], [3.03, 3.098, 19.916], [10.044, 2.804, 21.652], [9.032, 10.599, 18.636], [2.072, 9.799, 21.862], [5.427, 9.718, 16.231], [8.34, 6.189, 19.677], [2.627, 4.122, 15.322], [1.529, 6.551, 18.944], [5.148, 9.871, 18.39], [3.537, 9.798, 23.259], [6.202, 1.055, 22.158], [7.317, 2.806, 21.86], [4.789, 6.304, 21.675], [6.202, 8.053, 22.158], [4.261, 4.321, 19.066], [4.832, 1.052, 23.632], [5.104, 5.709, 13.671], [7.648, 4.555, 23.676], [0.397, 9.693, 19.002], [6.671, 4.924, 20.081], [0.714, 8.079, 17.628], [7.314, 9.804, 21.863], [7.28, 8.981, 17.156], [3.537, 2.798, 23.26], [8.794, 2.803, 23.24], [10.086, 8.053, 23.607], [7.646, 1.056, 23.675], [10.043, 6.302, 21.652], [3.536, 6.298, 23.257], [4.789, 9.804, 21.676], [0.875, 8.044, 20.124], [2.876, 0.886, 17.678], [2.389, 8.047, 23.676], [0.911, 0.469, 17.237], [2.389, 4.548, 23.675], [4.833, 8.05, 23.633], [0.957, 1.048, 22.14], [9.093, 2.878, 18.45], [4.009, 9.215, 19.797], [0.957, 4.548, 22.138], [7.208, 6.326, 18.026], [2.389, 1.048, 23.68], [8.979, 1.74, 19.923], [8.794, 6.302, 23.24], [3.849, 4.059, 16.864], [6.776, 0.922, 16.641], [10.088, 4.55, 23.608], [8.634, 8.143, 19.447], [10.085, 1.053, 23.608], [4.833, 4.552, 23.634], [5.973, 8.057, 20.023], [4.79, 2.805, 21.677], [7.083, 0.941, 20.068], [9.942, 5.779, 18.555], [7.195, 9.585, 19.03], [3.473, 7.274, 19.349], [2.072, 2.797, 21.862], [5.281, 6.11, 19.051], [0.957, 8.049, 22.138], [8.793, 9.802, 23.24], [5.937, 2.163, 15.3], [7.316, 6.304, 21.861], [2.386, 9.742, 18.899], [5.282, 8.075, 15.331], [7.647, 8.053, 23.674], [6.202, 4.554, 22.158], [10.042, 9.803, 21.652], [2.263, 2.905, 18.02], [0.505, 1.067, 20.06], [9.784, 9.382, 15.685], [5.141, 0.834, 12.92], [1.489, 9.152, 15.482], [5.986, 4.448, 11.912], [8.458, 4.599, 14.19], [6.266, 6.197, 15.589], [9.087, 7.629, 16.847], [0.299, 3.864, 17.425], [1.478, 4.611, 19.984], [9.026, 0.805, 16.343], [0.095, 5.91, 15.07], [5.225, 0.362, 14.577], [4.647, 5.968, 17.202], [5.381, 2.522, 13.19], [7.887, 2.08, 14.594], [1.819, 5.633, 15.336], [8.302, 7.018, 14.794], [4.261, 2.038, 16.65], [2.614, 6.806, 14.316], [3.375, 9.945, 16.376], [5.657, 4.024, 15.89]]}, "notes_on_the_results": {"known_limit": "Where our DFT code holds a lanthanide's 4f shell in the core, it uses pslibrary's PAW files with an added f projector. That projector was set by agreement with VASP, so a repeat in VASP isn't wholly independent. "}, "run_times": ["melt and quench of 2 cells with the learned potential PET-MAD, 64 runs (164 atoms): 2,030 to 4,439 s each on 4 vCPUs (AMD EPYC, Intel Xeon).", "r²SCAN relaxation in our DFT code, 128 runs (164 atoms): 111 to 1,265 s each on 16 vCPUs (AMD EPYC, Intel Xeon).", "HSE06 single point in our DFT code, 4 runs (164 atoms): 467 to 897 s each on 16 vCPUs (AMD EPYC, Intel Xeon)."]}